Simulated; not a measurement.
{"series": "AlH(N(CH3)2)* → Al(N(CH3)2)* + H*, on the clean faces of conductors", "what_changes": "the face", "about": "These values are gathered from the members' own records, and the series may have further members that aren't given here. A pair of members is compared in the methods that have both. The methods disagree on it if two put it in opposite orders, each by more than any stated margin, and it's otherwise too close to tell if one is within that margin. Signs are counted likewise. A percentage is null where the mean size is within the margin. Agreement between methods doesn't show that they're right.", "quantities": [{"quantity": "the reaction's energy, in eV", "methods_and_checks": ["Plane-wave PAW DFT. rev-vdW-DF2 made the structures and vibrations, from starts that learned potentials proposed, and r²SCAN+rVV10, optB88-vdW and RPBE are single points on those structures. optB88-vdW is close kin to rev-vdW-DF2, so their agreement shows little, and RPBE has no dispersion, so it binds large fragments too weakly. A star marks what is adsorbed. Each fragment is alone in its cell on a clean face, where a film that grows is crowded and rough. Energies are electronic, with no zero-point energy unless they say so. Against 9 binding energies of H, O and small molecules on Ru, Rh and Ir, derived from measurements, the mean absolute error was 0.33 eV (29% of the mean size) in rev-vdW-DF2, 0.49 (43%) in r²SCAN+rVV10, 0.33 (29%) in optB88-vdW and 0.29 (25%) in RPBE. In rev-vdW-DF2, all of them were too strong. RPBE's error is mostly that of NH₃ and two alkanes, which it binds too weakly or not at all. In rev-vdW-DF2, 7 differences between them of over 0.2 eV (0.61 on average) were 25% off, and 100% had the right sign. So rev-vdW-DF2 missed our pass mark (0.2 eV and 25%, with differences under 50% off and 85% right in sign). Trends between faces are barely tested. No measured case had a halogen, a precursor or a large ligand, or was on Mo or a compound. In all 26 whole reactions that were checked against tabulated enthalpies (of metal halides, carbonyls and RuO₄), all four methods put the way from the gaseous precursor to the film too far uphill, by a mean 1.6 to 1.9 eV a molecule (47% to 57% of the mean size). Their spread doesn't show this error, and how it's shared among the steps is unknown."], "members": [{"member": "Al₃Sc(111)", "rev-vdW-DF2": 0.1, "r²SCAN+rVV10": -0.05, "optB88-vdW": 0.15, "RPBE": -0.3}, {"member": "Al₃Ta(110)", "rev-vdW-DF2": 0.77, "r²SCAN+rVV10": 0.86, "optB88-vdW": 0.78, "RPBE": 0.75}, {"member": "Al₃Ti(110)", "rev-vdW-DF2": 0.5, "r²SCAN+rVV10": 0.53, "optB88-vdW": 0.56, "RPBE": 0.57}, {"member": "CoAl(110)", "rev-vdW-DF2": -0.13, "r²SCAN+rVV10": -0.1, "optB88-vdW": -0.11, "RPBE": -0.12}, {"member": "D0₂₃-ZrAl₃(110)", "rev-vdW-DF2": 0.32, "r²SCAN+rVV10": 0.28, "optB88-vdW": 0.37, "RPBE": 0.27}, {"member": "IrAl(110)", "note": "AlH(N(CH3)2)* is 0.31 eV higher in rev-vdW-DF2 in the lowest pose found with no bond past the usual limit.", "rev-vdW-DF2": -0.11, "r²SCAN+rVV10": -0.08, "optB88-vdW": -0.12, "RPBE": -0.11}, {"member": "Mo(110)", "rev-vdW-DF2": -0.24, "r²SCAN+rVV10": -0.27, "optB88-vdW": -0.23}, {"member": "NiAl(100)", "rev-vdW-DF2": -0.1, "r²SCAN+rVV10": -0.09, "optB88-vdW": -0.12, "RPBE": -0.16}, {"member": "NiAl(110)", "rev-vdW-DF2": 0.09, "r²SCAN+rVV10": -0.06, "optB88-vdW": 0.19, "RPBE": -0.27}, {"member": "Ni₂Al₃(10-11)", "rev-vdW-DF2": 0.09, "r²SCAN+rVV10": 0.09, "optB88-vdW": 0.09, "RPBE": 0.1}, {"member": "RhAl(110)", "rev-vdW-DF2": -0.1, "r²SCAN+rVV10": -0.08, "optB88-vdW": -0.08, "RPBE": -0.09}, {"member": "RuAl(100)", "rev-vdW-DF2": 0.63, "r²SCAN+rVV10": 0.85, "optB88-vdW": 0.59, "RPBE": 0.53}, {"member": "RuAl(110)", "rev-vdW-DF2": 0.11, "r²SCAN+rVV10": 0.1, "optB88-vdW": 0.13, "RPBE": 0.12}, {"member": "W(110)", "rev-vdW-DF2": -0.18, "r²SCAN+rVV10": -0.24, "optB88-vdW": -0.13, "RPBE": -0.22}, {"member": "γ-TiAl(110)", "rev-vdW-DF2": -0.07, "r²SCAN+rVV10": -0.08, "optB88-vdW": -0.01, "RPBE": 0.01}, {"member": "η₂-CuAl(001)", "r²SCAN+rVV10": 0.29, "optB88-vdW": 0.24, "RPBE": 0.28}, {"member": "θ-CuAl₂(001)", "rev-vdW-DF2": 0.46, "r²SCAN+rVV10": 0.54, "optB88-vdW": 0.54, "RPBE": 0.4}, {"member": "θ-CuAl₂(101)", "rev-vdW-DF2": -0.06, "r²SCAN+rVV10": -0.23, "optB88-vdW": 0.05, "RPBE": -0.11}]}, {"quantity": "the barrier, as the rise from the reactants to the highest of them, the top and the products, in eV", "methods_and_checks": ["Plane-wave PAW DFT. rev-vdW-DF2 made the structures and vibrations, from starts that learned potentials proposed, and r²SCAN+rVV10, optB88-vdW and RPBE are single points on those structures. optB88-vdW is close kin to rev-vdW-DF2, so their agreement shows little, and RPBE has no dispersion, so it binds large fragments too weakly. A star marks what is adsorbed. Each fragment is alone in its cell on a clean face, where a film that grows is crowded and rough. Energies are electronic, with no zero-point energy unless they say so. Against 15 barriers of small molecules on Ru, Rh, Ir and NiAl, derived from measurements (three are those of functionals that match molecular beams, one of them RPBE), the mean absolute error was 0.41 eV (46% of the mean size) in rev-vdW-DF2, 0.50 (55%) in r²SCAN+rVV10, 0.35 (39%) in optB88-vdW and 0.16 (18%) in RPBE. On average rev-vdW-DF2 put the 7 from the gas 0.56 eV (77%) too low, the 5 splittings on the surface 0.29 eV (31%) too low and the 3 recombinations 0.28 eV (22%) too high. In rev-vdW-DF2, 29 differences between them of over 0.2 eV (0.87 on average) were 58% off, and 86% had the right sign. So rev-vdW-DF2 missed our pass mark (0.2 eV and 25%, with differences under 50% off and 85% right in sign). RPBE met it. Trends between faces are barely tested. No measured case had a halogen, a precursor or a large ligand, or was on Mo or a silicide. In all 26 whole reactions that were checked against tabulated enthalpies (of metal halides, carbonyls and RuO₄), all four methods put the way from the gaseous precursor to the film too far uphill, by a mean 1.6 to 1.9 eV a molecule (47% to 57% of the mean size). Their spread doesn't show this error, and how it's shared among the steps is unknown."], "members": [{"member": "Al₃Sc(111)", "rev-vdW-DF2": 0.58, "r²SCAN+rVV10": 0.5, "optB88-vdW": 0.63, "RPBE": 0.23}, {"member": "Al₃Ta(110)", "rev-vdW-DF2": 0.77, "r²SCAN+rVV10": 0.86, "optB88-vdW": 0.78, "RPBE": 0.75}, {"member": "Al₃Ti(110)", "rev-vdW-DF2": 0.74, "r²SCAN+rVV10": 0.82, "optB88-vdW": 0.8, "RPBE": 0.81}, {"member": "CoAl(110)", "rev-vdW-DF2": 0.03, "r²SCAN+rVV10": 0.04, "optB88-vdW": 0.04, "RPBE": 0.03}, {"member": "D0₂₃-ZrAl₃(110)", "rev-vdW-DF2": 0.66, "r²SCAN+rVV10": 0.75, "optB88-vdW": 0.68, "RPBE": 0.68}, {"member": "IrAl(110)", "note": "The Al–H distance is already 2.09 Å in the minimum before this saddle, as such a bond is stretched in the reactant too. AlH(N(CH3)2)* is 0.31 eV higher in rev-vdW-DF2 in the lowest pose found with no bond past the usual limit.", "rev-vdW-DF2": 0.14, "r²SCAN+rVV10": 0.17, "optB88-vdW": 0.17, "RPBE": 0.15}, {"member": "Mo(110)", "rev-vdW-DF2": 0.01, "r²SCAN+rVV10": 0.02, "optB88-vdW": 0.02, "RPBE": 0.0}, {"member": "NiAl(100)", "rev-vdW-DF2": 0.34, "r²SCAN+rVV10": 0.42, "optB88-vdW": 0.33, "RPBE": 0.32}, {"member": "NiAl(110)", "rev-vdW-DF2": 0.31, "r²SCAN+rVV10": 0.21, "optB88-vdW": 0.41, "RPBE": 0.0}, {"member": "Ni₂Al₃(10-11)", "rev-vdW-DF2": 0.53, "r²SCAN+rVV10": 0.65, "optB88-vdW": 0.54, "RPBE": 0.57}, {"member": "RhAl(110)", "rev-vdW-DF2": 0.03, "r²SCAN+rVV10": 0.04, "optB88-vdW": 0.04, "RPBE": 0.03}, {"member": "RuAl(100)", "rev-vdW-DF2": 0.93, "r²SCAN+rVV10": 1.2, "optB88-vdW": 0.86, "RPBE": 0.96}, {"member": "RuAl(110)", "rev-vdW-DF2": 0.11, "r²SCAN+rVV10": 0.1, "optB88-vdW": 0.13, "RPBE": 0.12}, {"member": "W(110)", "rev-vdW-DF2": 0.09, "r²SCAN+rVV10": 0.07, "optB88-vdW": 0.12, "RPBE": 0.06}, {"member": "γ-TiAl(110)", "note": "On the lowest proposed path DFT found no saddle, and its start relaxed straight to the products. ", "r²SCAN+rVV10": 0.3, "optB88-vdW": 0.3, "RPBE": 0.4}, {"member": "η₂-CuAl(001)", "rev-vdW-DF2": 0.76, "r²SCAN+rVV10": 0.82, "optB88-vdW": 0.83, "RPBE": 0.8}, {"member": "θ-CuAl₂(001)", "rev-vdW-DF2": 0.83, "r²SCAN+rVV10": 1.04, "optB88-vdW": 0.87, "RPBE": 0.9}, {"member": "θ-CuAl₂(101)", "rev-vdW-DF2": 0.63, "r²SCAN+rVV10": 0.59, "optB88-vdW": 0.75, "RPBE": 0.63}]}]}